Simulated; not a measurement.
{"material": "amorphous Sn₇₆Ga₂₄ oxide", "family": "amorphous oxide semiconductors", "design": {"base": "Sn", "second": "Ga", "second_percent": 24, "third": null, "third_percent": 0, "fourth": null, "fourth_percent": 0}, "nominal_atomic_percent": {"Ga": 8.33, "O": 65.28, "Sn": 26.39}, "method": "One cell of this glass, which learned potentials quenched from the melt and DFT then relaxed. One cell's values scatter about the glass's. Springs kept the hot anions from pairing. So fast a quench leaves more disorder than a real glass has, and the composition may really crystallise or unmix. VASP then calculated the cells in r²SCAN+rVV10 at one k-point, without spin. A learned potential proposes how the ions follow a strain or a field, and directions in which it slides are pinned. That can leave one cell's modulus a fifth too high. The moduli are Voigt's averages, an upper bound. Neighbours are counted within 1.32 times the cation's usual distance to its three nearest anions, and their means are over the cations. The mean bond length averages each kind of bond's median. The formation energy is from the elements' crystals and molecules, with no correction. The electrons' responses are plain r²SCAN's. The spectrum is of independent electrons on a finer mesh, with the empty bands raised by HSE06's shift. Tauc's line is fitted where α is 30,000 to 200,000 per cm, and no gap is given where it ends well below the cells' lowest transitions. The index is at 633 nm, from ε∞ in a finite field, with that spectrum's dispersion.", "check_against_measurements": {"summary": "Against measurements on dense films and bulk glasses of oxides and oxynitrides, this method's mean error, and its root-mean-square error in a change, were: density 1% low and 5% (45 cases); Young's modulus 18% low and 21% (29 cases); index 1% high and 3% (34 cases); dielectric constant κ 3% low and 37% (76 cases); Tauc gap 13% low and 23% (31 cases, and 1 with no value). Over amorphous materials of all sorts, they were 1% high and 2% for 50 bond lengths, and 1% high and 13% for 53 coordination numbers. No formation energy or thermal conductivity was compared.", "properties": {"density": {"bar": "met", "least_change_taken_as_resolved": "12%"}, "Young's modulus": {"bar": "missed, with an error in a change of 21% (23% among films), against a bar of 11% and 64% for predicting no change", "least_change_taken_as_resolved": "26%"}, "refractive index": {"bar": "missed, with an error in a change of 4.1% among films, against a bar of 3.5% and 19% for predicting no change", "least_change_taken_as_resolved": "7%"}, "dielectric constant κ": {"bar": "missed, with an error in a change of 37% (45% among films), against a bar of 15% and 90% for predicting no change", "least_change_taken_as_resolved": "57%"}, "mean bond length": {"bar": "missed, with an error in a change of 2.7% among films, against a bar of 2% and 22% for predicting no change", "least_change_taken_as_resolved": "4%"}, "mean coordination number": {"bar": "missed, with an error in a change of 13% (15% among films), against a bar of 10% and 69% for predicting no change", "least_change_taken_as_resolved": "17%"}}}, "atoms_in_the_cell": {"Ga": 8, "O": 64, "Sn": 26}, "density_g_per_cm3": 6.208, "youngs_modulus_gpa": 119.931, "mean_coordination": 5.676, "mean_bond_length_angstrom": 2.035, "formation_energy_ev_per_atom": -1.779, "static_dielectric_constant": 14.758, "bulk_modulus_gpa": 111.482, "shear_modulus_gpa": 45.404, "hse06_gap_between_levels_at_gamma_ev": 2.412, "failures": [], "structure_from_the_learned_potential": {"cubic_cell_side_angstrom": 10.793, "positions_angstrom": {"Ga": [[8.235, 9.11, 8.622], [4.268, 10.136, 6.937], [2.954, 6.727, 3.069], [1.432, 4.007, 1.52], [2.733, 0.055, 9.526], [3.375, 9.618, 3.565], [5.541, 10.296, 10.325], [1.196, 1.645, 7.334]], "O": [[10.177, 0.168, 0.953], [9.523, 5.277, 7.813], [4.503, 6.112, 10.446], [10.114, 6.511, 10.256], [9.405, 5.978, 2.135], [10.771, 3.722, 2.569], [1.364, 5.204, 8.136], [8.625, 4.146, 3.739], [3.22, 5.17, 4.703], [5.797, 0.754, 6.626], [3.594, 5.7, 7.313], [2.214, 7.178, 9.747], [6.012, 6.308, 5.938], [8.109, 7.697, 7.415], [8.583, 1.644, 9.508], [8.696, 1.698, 6.168], [3.934, 10.633, 5.125], [6.667, 0.502, 0.671], [2.819, 8.312, 1.964], [0.234, 8.299, 7.944], [10.027, 8.721, 5.545], [5.156, 3.142, 0.742], [1.526, 2.188, 0.733], [1.772, 9.619, 10.616], [9.909, 10.745, 3.467], [9.083, 6.206, 5.165], [5.089, 3.113, 5.703], [8.916, 10.393, 7.501], [7.524, 4.099, 6.319], [7.353, 1.175, 3.59], [6.176, 2.265, 8.724], [3.339, 0.743, 7.803], [9.185, 8.832, 10.125], [6.748, 10.168, 8.905], [5.919, 4.45, 3.217], [3.719, 3.454, 9.006], [0.026, 8.309, 1.324], [7.489, 9.913, 5.123], [1.074, 0.896, 9.071], [0.977, 6.695, 5.769], [2.51, 0.168, 2.388], [3.07, 3.62, 2.328], [5.434, 8.68, 6.696], [0.193, 4.14, 5.379], [2.426, 2.863, 6.556], [3.655, 7.8, 4.406], [10.014, 3.557, 10.725], [7.957, 9.066, 1.961], [4.05, 0.75, 10.672], [8.466, 2.127, 1.331], [5.333, 8.795, 0.594], [5.279, 9.686, 3.194], [10.642, 2.88, 7.944], [7.418, 4.312, 0.385], [1.602, 4.787, 10.662], [1.523, 9.269, 4.019], [4.672, 6.52, 2.247], [7.085, 7.211, 3.867], [4.579, 1.734, 3.248], [1.396, 5.831, 2.774], [2.896, 8.736, 6.894], [0.603, 0.24, 6.202], [4.079, 9.451, 9.273], [7.032, 6.763, 1.052]], "Sn": [[10.709, 4.795, 9.388], [5.776, 0.479, 4.487], [8.939, 7.531, 0.963], [4.176, 7.174, 6.192], [9.379, 3.6, 6.53], [1.939, 4.832, 6.252], [9.4, 10.681, 5.469], [10.488, 5.414, 3.814], [0.726, 9.979, 2.235], [4.437, 2.489, 7.46], [1.178, 9.008, 5.987], [6.909, 2.356, 10.686], [7.166, 5.156, 4.676], [4.263, 3.586, 3.989], [3.474, 1.786, 1.465], [8.312, 0.271, 2.1], [7.513, 1.025, 7.813], [0.444, 8.223, 9.97], [6.122, 8.097, 2.32], [7.094, 8.07, 5.706], [3.528, 8.148, 0.065], [5.648, 5.133, 1.099], [9.953, 6.985, 6.812], [8.942, 3.996, 1.741], [3.066, 5.281, 9.312], [10.531, 1.618, 10.423]]}}, "structure_relaxed_by_dft": {"cubic_cell_side_angstrom": 10.768, "positions_angstrom": {"Ga": [[8.205, 9.106, 8.601], [4.251, 10.11, 6.932], [2.935, 6.695, 3.073], [1.405, 4.012, 1.533], [2.722, 0.056, 9.514], [3.365, 9.59, 3.553], [5.528, 10.272, 10.292], [1.252, 1.613, 7.296]], "O": [[10.159, 0.174, 0.922], [9.508, 5.258, 7.82], [4.5, 6.093, 10.41], [10.086, 6.504, 10.239], [9.366, 5.954, 2.15], [10.731, 3.69, 2.603], [1.355, 5.207, 8.109], [8.576, 4.11, 3.77], [3.195, 5.189, 4.664], [5.778, 0.823, 6.58], [3.592, 5.694, 7.294], [2.201, 7.173, 9.717], [6.004, 6.278, 5.963], [8.087, 7.678, 7.411], [8.571, 1.667, 9.462], [8.704, 1.701, 6.129], [3.929, 10.601, 5.115], [6.669, 0.491, 0.655], [2.814, 8.288, 1.956], [0.228, 8.285, 7.935], [9.981, 8.691, 5.525], [5.135, 3.131, 0.737], [1.529, 2.189, 0.7], [1.764, 9.606, 10.639], [9.905, 10.719, 3.441], [9.029, 6.177, 5.186], [5.106, 3.286, 5.718], [8.905, 10.384, 7.475], [7.519, 4.044, 6.398], [7.355, 1.166, 3.575], [6.156, 2.276, 8.709], [3.324, 0.769, 7.78], [9.148, 8.825, 10.112], [6.711, 10.172, 8.847], [5.896, 4.439, 3.213], [3.677, 3.441, 8.966], [0.015, 8.28, 1.337], [7.463, 9.891, 5.123], [1.052, 0.828, 9.022], [0.951, 6.671, 5.729], [2.505, 0.194, 2.401], [3.05, 3.616, 2.333], [5.442, 8.668, 6.676], [0.193, 4.127, 5.376], [2.45, 2.857, 6.481], [3.687, 7.786, 4.384], [9.992, 3.557, 10.724], [7.942, 9.032, 1.974], [4.044, 0.741, 10.659], [8.442, 2.117, 1.333], [5.333, 8.762, 0.579], [5.266, 9.678, 3.15], [10.671, 2.86, 7.951], [7.403, 4.299, 0.383], [1.609, 4.787, 10.644], [1.509, 9.214, 3.99], [4.642, 6.49, 2.224], [7.04, 7.171, 3.861], [4.578, 1.736, 3.262], [1.36, 5.822, 2.753], [2.88, 8.7, 6.874], [0.624, 0.229, 6.156], [4.054, 9.427, 9.228], [7.017, 6.738, 1.039]], "Sn": [[10.694, 4.793, 9.39], [5.777, 0.45, 4.456], [8.914, 7.506, 0.966], [4.181, 7.167, 6.175], [9.39, 3.58, 6.548], [1.941, 4.826, 6.232], [9.386, 10.662, 5.432], [10.446, 5.409, 3.827], [0.741, 9.96, 2.2], [4.456, 2.51, 7.426], [1.166, 8.972, 5.954], [6.896, 2.35, 10.658], [7.107, 5.067, 4.741], [4.24, 3.585, 3.985], [3.465, 1.793, 1.467], [8.309, 0.258, 2.082], [7.503, 1.051, 7.77], [0.437, 8.223, 9.961], [6.103, 8.064, 2.319], [7.106, 8.03, 5.684], [3.53, 8.112, 0.064], [5.641, 5.118, 1.095], [9.925, 6.964, 6.82], [8.903, 3.971, 1.774], [3.058, 5.278, 9.282], [10.52, 1.626, 10.364]]}}, "run_times": ["melt and quench on the learned potential PET-MAD-S 1.6 (with VASP's single points, to correct its pressure), 6 runs (98 atoms): 1,861 to 5,890 s each on 16 vCPUs (AMD EPYC).", "r²SCAN+rVV10 relaxation in VASP, 6 runs (98 atoms): 491 to 3,114 s each on 16 vCPUs (AMD EPYC, Intel Xeon).", "r²SCAN response to a field in VASP, 4 runs (98 atoms): 1,209 to 3,885 s each on 16 vCPUs (AMD EPYC, Intel Xeon).", "r²SCAN+rVV10 force constants in VASP, 4 runs (98 atoms): 1,051 to 1,939 s each on 16 vCPUs (AMD EPYC).", "r²SCAN+rVV10 elastic constants in VASP, 6 runs (98 atoms): 1,574 to 3,312 s each on 16 vCPUs (AMD EPYC, Intel Xeon).", "HSE06 levels in VASP, 4 runs (98 atoms): 263 to 392 s each on 16 vCPUs (AMD EPYC, Intel Xeon).", "r²SCAN optical spectrum in VASP, 4 runs (98 atoms): 1,097 to 1,161 s each on 16 vCPUs (AMD EPYC, Intel Xeon)."]}